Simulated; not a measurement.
{"formula": "AgZnPO4", "space_group": "P2_1", "property": "point defect", "of": {"defect": "interstitial Ag"}, "method": {"name": "r²SCAN supercell at one k-point, searched from several starting structures in PBEsol, relaxed in VASP, given its energies by single points in our DFT code, corrected for its size, and set against HSE06's band edges", "program": "VASP 6.6.1 for the supercells' structures, with our DFT code for their energies, our DFT code for the band edges and the permittivity, and pydefect 0.10.1 for the correction", "known_error": "This sort of defect wasn't checked systematically, but donors' levels deeper than 0.1 eV were 0.4 eV from measured ones on average, and anion vacancies' 0.6 eV; formation energies were 0.5 eV off for Schottky and Frenkel pairs, nearly all in halides, and a like calculation of neutral oxygen vacancies was 0.8 eV off. All those tests but the oxygen vacancies' had VASP's energies for the supercells, and not our DFT code's. The cells weren't relaxed again in our DFT code, which would usually change the energies only slightly."}, "notes": ["Charges from +3 to −1 were calculated, in a supercell of 56 atoms whose images lie 9.7 Å apart. There, at one mean-value k-point, away from Γ, VASP relaxed ten defect structures with PBEsol, and then, with r²SCAN, the best at each charge that the defect held. A relaxation stops, often at its first step in the second functional, once it is predicted to gain under 4 meV more in the first or 8 meV in the second, and that gain is counted. One that runs out of steps may have up to 50 meV left. The size correction (after Kumagai and Oba) uses a static permittivity of 8.0 to 8.6 by axis.", "Where Ag has a partly filled d or f shell, its levels are less sure, since r²SCAN misplaces such a shell.", "Only its likeliest places were calculated, so a lower one may have been missed. Only the nearest neighbours are listed, so longer bonds may be left out. HSE06 often makes so wide a gap too narrow, by a few tenths of an eV or, in the widest, by over 2 eV, so levels may lie further from one edge or both than is given, and one just inside the true gap may be missed. The edges' error also passes into the formation energies of charged states, and of those with a shallow or localised carrier.", "The remaining notes are on the crystal's structure and ground state.", "r²SCAN puts Cu's and Ag's filled d levels too high, so such a compound's gap is typically 0.8 to 1.5 eV too narrow, and can close."], "caution": "Some of these results are doubtful; see the notes after them.", "values": {"host_band_gap_eV": 3.89, "stable_charges": null, "transition_levels": [{"charges": "+1/0", "above_valence_band_eV": null, "below_conduction_band_eV": null}, {"charges": "0/-1", "above_valence_band_eV": null, "below_conduction_band_eV": null}], "formation_energy_with_fermi_level_at_valence_band_top_eV": {"+1": -0.96, "0": null, "-1": 5.18}, "formation_energy_with_fermi_level_in_mid_gap_eV": 0.99, "growth_for_these_energies": {"chemical_potentials_from_elements_at_0_K_eV": {"Ag": 0.0}, "in_equilibrium_with": ["elemental Ag", "solid Ag₃PO₄ (structure by analogy)", "solid Zn₃(PO₄)₂ from the Materials Project", "solid Zn₂P₂O₇ from the Materials Project"]}, "unpaired_electrons": {"+1": 0, "0": 1, "-1": 0}}, "structure": {"cell": {"a": 5.009, "b": 8.322, "c": 8.889, "beta": 90.42}, "sites": [["Ag", "2a", 0.0392, 0, -0.0018], ["Ag", "2a", 0.459, 0.0055, 0.5073], ["Zn", "2a", 0.0555, 0.6927, 0.6689], ["Zn", "2a", 0.4785, 0.6879, 0.171], ["P", "2a", 0.0211, 0.3098, 0.6652], ["P", "2a", 0.4368, 0.2979, 0.1655], ["O", "2a", 0.1574, 0.7789, 0.474], ["O", "2a", 0.1641, 0.8195, 0.1967], ["O", "2a", 0.1734, 0.4703, 0.6519], ["O", "2a", 0.2301, 0.1745, 0.6821], ["O", "2a", 0.2565, 0.798, 0.8266], ["O", "2a", 0.3243, 0.2101, 0.3039], ["O", "2a", 0.3289, 0.4717, 0.163], ["O", "2a", 0.3403, 0.2139, 0.0199]], "relaxed_in": "r²SCAN", "starting_structure": "a calculated one from the Alexandria database"}, "ground_state": {"method": "r²SCAN", "program": "our DFT code", "energy_above_hull_meV_per_atom": 9, "magnetic_order": "none"}, "notes_on_the_results": {"notes": ["Aligned by the mean electrostatic potential, HSE06's valence-band top lies 0.95 eV below r²SCAN's, and its conduction-band bottom 0.48 eV above r²SCAN's, whose gap is 2.46 eV with the supercell's settings. Unless it is said below, a deep level stays put while those edges move, so its depth changes by that edge's shift.", "The formation energies and levels are from single points in our DFT code with r²SCAN, at the same k-point, on the structures that VASP relaxed: the perfect cell's and the defect's at charges of +1, 0 and −1, and also as the trapped electron distorts it. The elements' energies are our DFT code's too, as the chemical potentials are. The structures, the spins, the orbitals that decide which states count and the relaxation that follows a capture are VASP's. So are r²SCAN's own gap and band edges above.", "At a charge of +1, it has 6 O at 2.32 to 2.70 Å, 1 Zn at 2.71 Å, 1 P at 2.81 Å and 1 Ag at 2.82 Å. At a charge of −1, it has 3 O at 2.42 to 2.46 Å, 2 Zn at 2.56 to 2.77 Å, 2 Ag at 2.69 Å and 1 P at 2.95 Å, and 2 O atoms have moved 0.9 to 1.2 Å off their sites. At a charge of 0 the defect has the localised electron. 28% of its orbital is on one Ag, with 23% in all on two more Ag nearby. The first Ag's 4 bonds to O, of 2.32 to 2.62 Å, lengthen by between 0.03 and 0.46 Å.", "By these energies the crystal can't form from O₂ at 1000 K and 1 bar (−1.10 eV for O), so the growth that needs the least of that gas is taken, whether or not it is the best.", "The following capture's numbers are only for information, and aren't settled, since the energy of one of its two charges isn't. At a charge of 0 the defect can capture a hole from the valence-band top, which frees 3.01 eV. The atoms then move, by 5.3 amu^½ Å in mass-weighted distance, and give 0.97 eV to phonons, so the emission peaks at 2.03 eV. Of that relaxation, 0.43 eV is the correction for the cell's size, mostly for the ions' polarisation beyond it. The motion and its forces are only those within the cell. By the forces that set off that motion, the phonons' mean energy is 38 meV, and so the Huang–Rhys factor is 26. That makes the band 0.45 eV wide at half its height in the cold, and 0.57 eV at 300 K. The two states' parabolas cross 1.1 eV up, which is the classical barrier to capture without light. Any error in HSE06's gap passes into these energies.", "At a charge of 0 the electron is loosely trapped. In our tests such ones came out up to 1.1 eV deeper than in HSE06, so that charge's energy and levels aren't settled.", "These numbers aren't settled, and are only for information. The charges that came out stable are +1, 0 and −1. With the Fermi level at the valence-band top, the formation energy came out at 2.05 eV at a charge of 0. A localised carrier's energy is from an orbital of the distorted cell without it, and moves with its band edge from r²SCAN to HSE06. Counted from the valence-band top, the runs put the level (+1/0) at 3.01 eV and the level (0/−1) at 3.13 eV.", "With the Fermi level less than 0.96 eV above the valence-band top its energy is below zero, so it would form until it had pushed the Fermi level back.", "The remaining notes are on the crystal's structure and ground state.", "The crystal lies 9 meV per atom above another structure of this formula, a measured one (COD 2228075) in space group P2_1/c."]}, "run_times": {"this_property": ["Our DFT code, r²SCAN single point (28 atoms, 24 k-points): 37 s on 4 vCPUs (Intel Xeon).", "Our DFT code, HSE06 single point with band energies (28 atoms, 45 k-points, bands at 4 k-points): 10 min on 16 vCPUs (Intel Xeon).", "Our DFT code, r²SCAN single point with band energies (28 atoms, 54 k-points, bands at 4 k-points): 16 s on 16 vCPUs (Intel Xeon).", "Our DFT code, r²SCAN DFPT Γ-point phonons, permittivity and Born charges with their ground state (28 atoms, 54 k-points, further k-points of its own for the field's response): 5.4 min on 16 vCPUs (Intel Xeon).", "pydefect, finite-size charge corrections, 15 runs: 2 to 4 s each on 4 vCPUs (Intel Xeon), summing to 33 s.", "Our DFT code, r²SCAN single point, 5 runs (1 k-point): from 16 s (57 atoms, charged cell) to 25 s (57 atoms, spin-polarised) on 4 vCPUs (Intel Xeon), summing to 99 s.", "Our DFT code, r²SCAN single point with band energies (28 atoms, 54 k-points, bands at 12 k-points): 74 s on 4 vCPUs (Intel Xeon).", "Its runs, timed or not, include those on the perfect crystal, and any on an element, but not those behind its hull of competing phases."]}}